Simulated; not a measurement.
{"formula": "CaSe2", "space_group": "C2/c", "property": "orbital make-up of the electronic states", "method": {"name": "r²SCAN+rVV10, with Löwdin's projections of the states", "program": "our DFT code", "known_error": "In our tests on 61 crystals, our DFT code and VASP agreed within 0.05 eV on a centre and 1 point on a share nine times in ten, but another choice of orbitals often changes a share by 10 to 60% of itself, and typically moves a centre by 0.1 eV, or by 0.3 for an early metal's d and 0.7 for a metal's p."}, "notes": ["Our DFT code projects the states on free atoms' orbitals, made orthogonal by Löwdin's method, and our own script averages over energy, so counts and shares are approximate.", "A shell's centre is the mean energy of the middle 80% of its filled states, over all its element's atoms, and its marks are the means around their 10% and 90% points. Its count includes its share of the bonds, so a formally empty shell has one too.", "Energies are from the valence-band top, and states are counted down to −17 eV. A shell may have gaps between its marks, so its centre is a mean and needn't be a level. Weight in a distant band can pull a mark far out, and the centre too.", "The shares of the highest filled and the lowest empty state are means over any states that are degenerate with them. Those within 0.3 eV can differ, since a flatter band nearby can outweigh that state.", "The rest of the states lies in shells that aren't named, such as most elements' outer s, or in no orbital, as between the atoms. Most metals' empty p shells aren't projected on, so their neighbours' counts and shares take in part of that weight.", "The empty d shell of Ca is projected on for the shares, and not for the counts.", "The d shell of Ca is wide enough to take in part of the neighbours' states, so its weight in the filled states can be too high.", "These states are calculated without spin–orbit coupling, which would split Se 4p."], "caution": "The crystal's structure or ground state is in some doubt; see the notes after the results.", "values": {"filled_shells": {"Se 4p": {"electrons_per_atom": 4.8, "centre_eV": -2.47, "lower_mark_eV": -5.1, "upper_mark_eV": -0.6}}, "shares_within_0.3_eV_of_the_valence_band_top_percent": {"Se 4p": 87, "Ca 3d": 11, "the rest": 2}, "shares_within_0.3_eV_of_the_conduction_band_bottom_percent": {"Se 4p": 78, "Ca 3d": 8, "the rest": 14}, "shares_of_the_highest_filled_state_percent": {"Se 4p": 86, "Ca 3d": 12, "the rest": 2}, "shares_of_the_lowest_empty_state_percent": {"Se 4p": 73, "Ca 3d": 12, "the rest": 15}}, "structure": {"cell": {"a": 9.398, "b": 4.515, "c": 8.365, "beta": 120.62}, "sites": [["Ca", "4e", 0, 0.1252, 0.25], ["Se", "8f", 0.1555, 0.3816, 0.0343]], "relaxed_in": "r²SCAN+rVV10", "starting_structure": "a calculated one from the Alexandria database"}, "ground_state": {"method": "r²SCAN+rVV10", "program": "our DFT code", "energy_above_hull_meV_per_atom": 97, "magnetic_order": "none"}, "notes_on_the_results": {"notes": ["The remaining notes are on the crystal's structure and ground state.", "At its size, the gap in r²SCAN+rVV10 is typically 20 to 40% too narrow, by our tests, and can be under half the real one."]}, "run_times": {"this_property": ["Our DFT code, r²SCAN+rVV10 single point with density of states, 2 runs (6 atoms, 8×8×8 k-mesh, 14×14×14 k-mesh for the density of states): 23 to 59 s each on 16 vCPUs.", "Of these, the runs added for the analysis of the shells (methods run: r²SCAN+rVV10) used 16 vCPU-minutes.", "Of these, the runs added for the analysis of the band edges (methods run: r²SCAN+rVV10) used 6.1 vCPU-minutes.", "A calculation may also rest on runs that weren't added for it."]}}